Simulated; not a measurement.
{"title": "Diffusion of In through Ti₂AlN, by Al vacancies", "series": ["Guests in Ti₂AlN, on the Al site", "In in conducting nitrides, on a metal's site"], "method": "Plane-wave PAW DFT in our DFT code, in a neutral periodic cell of the ideal crystal, of fixed size, at 0 K, with no zero-point energy or spin–orbit coupling. The learned potential PET-OMat-S 1.0 proposed starting structures, and gives none of the values. r²SCAN relaxed them with quicker settings: a 2×2×2 k-mesh, a smearing of 0.2 eV, coarser grids, larger cores for a host's late metals, and plane waves that fade out around 390 eV. r²SCAN's energies are single points at those structures, on a 6×6×5 mesh (interpolated from a coarser one) with that cutoff at 510 eV and a search for lower electronic and magnetic states, and are extrapolated from a smearing of 0.1 eV to none. PBEsol, RPBE and optB86b-vdW gave single points on the coarse mesh, with spin only where r²SCAN has moments and with those structures stretched to each one's own lattice, and take r²SCAN's correction for the mesh.", "search": "The potential found 7 forms and tried 32 paths between them. r²SCAN then made 8 relaxations, screened the saddles that could matter by single points, and made 3 climbing-image elastic bands, from bent starts. No saddle's vibrations were calculated. The search allows one vacancy, within 5.9 Å of the guest, and at most one host atom on a wrong site, so it leaves out clusters of vacancies. This is diffusion through the perfect lattice, while in a real film grain boundaries are often much faster.", "definitions": "The migration barrier is the highest saddle of the lowest path found on which the guest can travel without end, over the defect's lowest form. The pair has to travel as a whole, so the vacancy must also get round the guest, or leave it and come back. A binding energy is positive where the two attract. The activation energies are the highest saddle over the lone guest on its site, with and without the cost of making the vacancy, and hold at low temperature while few guests are paired. But where a vacancy costs less than the binding energy, most guests on these sites are paired in equilibrium, so the one with equilibrium vacancies counts from the pair, and equals the migration barrier. Clusters aren't allowed for. A guest that prefers another sort of site has to pay that difference too. A removed host atom joins its own pure element (hexagonal close-packed Ti; face-centred cubic Al; N₂ gas), so energies for different sites aren't for one equilibrium. A relaxation volume is by how much the defect would swell the crystal at a fixed shape (which the bulk modulus also assumes), and directions are on the conventional cell's three axes.", "known_errors": "Against measurements, the main method's activation energies with equilibrium vacancies, taken at a pure element's chemical potential or midway between the two and not at these records' narrower limits, were 51% off on average (2.25 eV, and at worst 101% too high, for Mo in MoSi₂) for 10 cases in TiC, ZrC, NbC, NiAl, MoSi₂, TiSi₂, CoSi₂ and TiN, and 9 were too high. That misses our mark for the values. The other functionals erred alike. The cell's size and the search's limits explain a part. The rest, which wasn't tested, is probably that real samples are off stoichiometry, and diffuse by clusters of defects or along boundaries. So diffusion in a real film may be many decades faster. The barrier wasn't checked apart from the other terms. In tests, a final mesh 1.6 times as dense moved 9 barriers by 0.01 eV on average (0.4% of their size, and 0.03 eV at most), and 21 vacancies' formation energies by 0.03 eV on average (1.4% of their size, and 0.13 eV at most). Cells of twice the size moved 14 barriers by 0.09 eV on average (3.0% of their size, and 0.39 eV at most), and 12 vacancies' formation energies by 0.07 eV on average (2.3% of their size, and 0.29 eV at most). VASP in our DFT code's place moved 7 barriers by 0.01 eV on average (0.3% of their size, and 0.02 eV at most), and 4 vacancies' formation energies by 0.01 eV on average (0.3% of their size, and 0.02 eV at most). The search can miss a lower path or form. Of 53 routes that a test searched again, twice as hard and with other potentials, 4 ended with a saddle or a resting form over 0.1 eV lower, and 2 with one that much higher, by up to 23% of the barrier. Binding energies are less sure in proportion. The denser mesh moved 7 of them by 0.03 eV on average (9% of their size, and 0.06 eV at most), and the larger cells moved 10 by 0.04 eV (10%, and 0.14 eV at most).", "host": {"name": "Ti₂AlN", "structure": "layered MAX phase", "space_group": "P6_3/mmc (194)", "r²SCAN lattice constants, Å": [2.977, 2.977, 13.621], "r²SCAN bulk modulus, GPa": 167, "supercell": "128 sites, at least 11.91 Å from their images", "formation energy, eV per atom": {"r²SCAN": -1.3, "PBEsol": -1.29, "RPBE": -1.07, "optB86b-vdW": -1.28}, "r²SCAN mean Bader charges, e": {"Ti": 1.36, "Al": -0.84, "N": -1.88}}, "values": {"migration barrier, eV": {"r²SCAN": 0.77, "PBEsol": 0.75, "RPBE": 0.7, "optB86b-vdW": 0.71}, "vacancy's formation energy, eV": {"against pure Al": {"r²SCAN": 3.28, "PBEsol": 3.17, "RPBE": 2.95, "optB86b-vdW": 3.13}}, "activation energy with equilibrium vacancies, eV": {"against pure Al": {"r²SCAN": 3.88, "PBEsol": 3.78, "RPBE": 3.49, "optB86b-vdW": 3.7}}, "binding energy of the lowest pair, eV": {"r²SCAN": 0.17, "PBEsol": 0.14, "RPBE": 0.15, "optB86b-vdW": 0.14}, "activation energy at a fixed concentration of vacancies, eV": {"r²SCAN": 0.61, "PBEsol": 0.61, "RPBE": 0.55, "optB86b-vdW": 0.57}, "r²SCAN binding energy of a pair 5.16 Å apart, partly with the quicker settings, eV": 0.02, "the path's highest hop that moves the guest": {"in which": "the guest moves 2.76 Å", "its top over the lowest pair, eV": {"r²SCAN": 0.66, "PBEsol": 0.66, "RPBE": 0.6, "optB86b-vdW": 0.63}}, "directions": "That barrier is for travel within the (0 0 1) plane or any equivalent. No way in all three dimensions was established. A vacancy that goes further than 5.9 Å from the guest wasn't tried, and might open more directions at that barrier.", "agreement": "r²SCAN, PBEsol, RPBE and optB86b-vdW put the migration barrier from 0.70 to 0.77 eV, a spread of 9% of r²SCAN's value."}, "rates": {"about": "Each is log₁₀ of a rate in s⁻¹, as ν exp(−E/kT) with that functional's energy. ν is 4.1 THz, the frequency in a sine-shaped well of the limiting hop's r²SCAN height, length and mass. That leaves out the entropy and the number of equivalent hops, which can add two or more decades, and an error of 0.1 eV is 0.75 decades at 400 °C.", "one pair's passages over the highest saddle": {"100 °C": {"r²SCAN": 2.1, "PBEsol": 2.5, "RPBE": 3.2, "optB86b-vdW": 3.1}, "400 °C": {"r²SCAN": 6.8, "PBEsol": 7.0, "RPBE": 7.4, "optB86b-vdW": 7.3}, "800 °C": {"r²SCAN": 9.0, "PBEsol": 9.1, "RPBE": 9.3, "optB86b-vdW": 9.3}}}, "the lowest form, in r²SCAN": {"form": "The guest is on a site of Al, 0.11 Å from its centre. Empty site: Al (2.9 Å from the guest).", "guest's nearest atoms' distances, Å": {"Ti": [2.82, 2.83, 2.86, 2.86, 2.92, 2.92], "Al": [2.98, 2.98, 3.06, 3.08, 3.13]}, "guest's Bader charge, e": -1.19, "guest's Bader volume, Å³": 27.0, "guest's moment, μB": 0.01, "relaxation volume, Å³": 4.9, "atoms around the guest (x y z from it, Å)": "Ti -1.46 -0.77 -2.29; Ti -1.47 -0.77 2.29; Ti 1.56 -0.77 -2.27; Ti 1.56 -0.77 2.27; Ti 0.06 1.84 -2.26; Ti 0.06 1.84 2.26; Al -2.98 0.07 0.00; Al 1.56 -2.54 0.00; Al 3.06 0.10 0.00; Al -1.45 2.72 0.00; Al 1.56 2.71 0.00"}, "the highest saddle, in r²SCAN": {"on a hop in which": "an atom of Al moves 2.87 Å", "that atom's nearest atoms' distances, Å": {"Al": [2.54, 2.78], "Ti": [2.63, 2.63, 3.0, 3.0, 3.02, 3.02]}, "guest's nearest atoms' distances, Å": {"Ti": [2.83, 2.83, 2.86, 2.86, 2.91, 2.91], "Al": [2.99, 3.01, 3.04, 3.06, 3.07]}, "guest's moment, μB": 0.0, "relaxation volume, Å³": 7.1, "atoms around the guest (x y z from it, Å)": "Ti -1.47 -0.80 2.28; Ti -1.47 -0.80 -2.28; Ti 1.55 -0.79 2.27; Ti 1.55 -0.79 -2.27; Ti 0.03 1.82 2.27; Ti 0.03 1.82 -2.27; Al -2.99 0.07 0.00; Al 1.49 -2.62 0.00; Al 1.51 2.64 0.00; Al 3.06 0.07 0.00; Al -1.47 2.70 0.00"}, "path": {"about": "Energies here are r²SCAN's with the quicker settings, over form A, which is the lowest with the final ones. These hops can be repeated without end, and each round advances the guest by 2.58 Å along [2 1 0] on average.", "forms": {"A": {"energy, eV": 0.0, "form": "The guest is on a site of Al, 0.11 Å from its centre. Empty site: Al (2.9 Å from the guest)."}, "B": {"energy, eV": 0.15, "form": "The guest is on a site of Al, 0.0 Å from its centre. Empty site: Al (5.2 Å from the guest)."}}, "hops": [{"from": "A", "to": "B", "in which": "an atom of Al moves 2.87 Å", "top, eV": 0.76}, {"from": "B", "to": "A", "in which": "an atom of Al moves 2.87 Å", "top, eV": 0.76}, {"from": "A", "to": "A", "in which": "an atom of Al moves 2.97 Å", "top, eV": 0.73}, {"from": "A", "to": "A", "in which": "the guest moves 2.76 Å", "top, eV": 0.65}]}, "run_times": ["r²SCAN relaxation of the perfect supercell, in our DFT code (128 atoms): 70 s on 16 vCPUs (AMD EPYC).", "r²SCAN single points at the full cutoff, on the fine mesh with a search for lower electronic states, and on the coarse mesh, in our DFT code, 2 runs (127 to 128 atoms): 373 to 1,413 s each on 32 vCPUs (AMD EPYC).", "single points in PBEsol, RPBE, optB86b-vdW, in our DFT code, 2 runs (127 to 128 atoms): 147 to 1,229 s each on 8 vCPUs (AMD EPYC).", "relaxations of a reference crystal or molecule in each functional, in our DFT code, 10 runs (1 to 8 atoms): 6 to 39 s each on 8 vCPUs (AMD EPYC, Intel Xeon).", "a search for forms and paths with the learned potential PET-OMat-S 1.0, which only proposes structures (127 atoms): 286 s on 8 vCPUs (AMD EPYC).", "a stretch of the search for the lowest path, which is many r²SCAN relaxations and elastic bands, in our DFT code (127 atoms): 73 s on one H100.", "r²SCAN single points at the full cutoff, on the fine mesh with a search for lower electronic states, and on the coarse mesh, in our DFT code, 5 runs (127 to 128 atoms): 40 to 100 s each on one H100.", "single points in PBEsol, RPBE, optB86b-vdW, in our DFT code, 2 runs (127 to 128 atoms): 12 to 46 s each on one H100.", "a search for single sites' forms with the learned potential PET-OMat-S 1.0, which only proposes structures, 2 runs (127 to 128 atoms): 78 to 326 s each on 4 vCPUs (AMD EPYC, Intel Xeon).", "r²SCAN relaxations of one site, in our DFT code, 2 runs (127 to 128 atoms): 104 to 142 s each on 8 vCPUs (AMD EPYC, AMD EPYC 9755)."]}